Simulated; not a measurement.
{"formula": "SnV4Te8", "space_group": "F-43m", "property": "Bader charges", "method": {"name": "r²SCAN+rVV10, with Bader's analysis of the density", "program": "our DFT code", "known_error": "In our tests on over 100 crystals, our DFT code's and VASP's mean charges of an element differed by 0.01 e in the median, and by about 0.3 e at most, in perchlorates, where our DFT code's match a calculation with all the electrons."}, "notes": ["Sites are numbered by element in the order of the structure's list, and are given only where an element's atoms differ by 0.05 e or more.", "A Bader charge is not an oxidation state: in a salt it's usually smaller, and in an alloy it also counts how the atoms share the space.", "Our own script averages the atoms' charges, and gives any maximum of the density on a bond between two like atoms of a non-metal or metalloid to those atoms.", "Electrons between the atoms, as in an electride, count as an atom's unless the density has a maximum there.", "The values leave out spin–orbit coupling.", "The remaining notes are on the crystal's structure and ground state.", "r²SCAN+rVV10 can give a metal moments that are too large, or that the real one lacks, and can choose the wrong order."], "caution": "The crystal's structure or ground state is in some doubt; see the notes after the results.", "structure": {"cell": {"a": 11.292}, "sites": [["Sn", "4a", 0, 0, 0], ["V", "16e", 0.3917, 0.3917, 0.3917], ["Te", "16e", 0.1418, 0.1418, 0.1418], ["Te", "16e", 0.628, 0.628, 0.628]], "relaxed_in": "r²SCAN+rVV10", "starting_structure": "a calculated one from the Alexandria database"}, "values": {"mean_charges_e": {"Sn": 0.71, "V": 1.15, "Te": -0.66}, "charges_of_unlike_sites_e": {"Te1": -0.6, "Te2": -0.73}, "mean_basin_volumes_Å3": {"Sn": 26.2, "V": 12.2, "Te": 35.6}}, "ground_state": {"method": "r²SCAN+rVV10", "program": "our DFT code", "energy_above_hull_meV_per_atom": 49, "magnetic_order": "ferromagnetic"}, "notes_on_the_results": {"notes": ["The remaining notes are on the crystal's structure and ground state.", "A distortion to a lower symmetry strains the crystal by up to 1.0% and shifts atoms by up to 0.08 Å, which is averaged out in the structure that is given."]}, "run_times": {"this_property": ["Our DFT code, r²SCAN+rVV10 single point with Bader charges (13 atoms, 320 k-points, spin-polarised): 2.2 min on 16 vCPUs (Intel Xeon)."]}}